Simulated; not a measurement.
{"formula": "SrAu2Zn4", "space_group": "P4_2/mnm", "property": "optical response and colour of a metal", "method": {"name": "r²SCAN", "program": "dft", "known_error": "In our tests on 21 metals, its reflectance near 633 nm missed the measured one by 4 percentage points in the median, but by 19 to 28 in copper, TiN and AuAl₂, and in an earlier test by 38 in VN."}, "notes": ["The spectrum is that of independent particles, without local fields or spin–orbit coupling. The free electrons' damping isn't calculated, but taken as 0.1 eV. The transitions between bands are smeared by 0.1 eV, and their lifetimes, which would smooth peaks and dips, are left out.", "A reflectance is a flat surface's at normal incidence, and the colour is that of its mirror reflection in daylight. They and ε are means over polarisations. The film is free-standing and has that mean ε, and the sunlight is AM1.5G. The sphere is far smaller than the wavelength, and a value for a range is a mean over photon energy. The dip is the lowest clear local minimum from 390 to 750 nm, and its place is only rough.", "r²SCAN puts the filled d bands of Au too high, so any transitions from them begin too low, in a true metal by some tenths of an eV.", "The lowest plasmon is taken as the first energy at which ε₁ rises through zero with an ε₂ under 2, or under 5 if that zero is sharp. The strongest peak of energy loss can lie far higher. Over 8 eV ε₁ often grazes zero, so the plasmon can be many eV wide, and another zero could have counted. Its energy hasn't been tested against measurement."], "values": {"unscreened_plasma_energy_of_free_electrons_eV": 5.48, "least_unscreened_plasma_energy_over_polarisations_eV": 5.34, "polarisation_of_plasmon_and_onset": "none, as they are those of the mean ε", "lowest_plasmon_eV": 10.42, "interband_onset_eV": null, "reflectance_percent": {"450 nm": 64, "550 nm": 67, "633 nm": 67, "650 nm": 67}, "permittivity_at_633_nm": {"ε1": -11, "ε2": 21}, "dip_in_reflectance": {"wavelength_nm": 470, "reflectance_percent": 63}, "interband_ε2": {"0.5 eV": 74, "0.75 eV": 58, "1 eV": 38, "1.25 eV": 26, "1.5 eV": 24, "2 eV": 20, "3 eV": 11, "5 eV": 3.4}, "plasmonic_quality_−ε1/ε2_at_633_nm": 0.55, "colour_CIELAB": {"L*": 85, "a*": 0, "b*": 2, "C*": 2}, "sunlight_absorbed_by_an_opaque_piece_percent": 30, "daylight_through_a_10_nm_film_percent": 22, "width_of_hyperbolic_range_eV": 0.0, "absorption_of_a_small_sphere_in_water_um2_per_um3": {"400 to 700 nm": 15, "700 to 1350 nm": 4.3}, "mean_interband_ε2_from_800_to_2500_nm": 41}, "structure": {"cell": {"a": 7.834, "c": 4.264}, "sites": [["Sr", "2a", 0, 0, 0], ["Au", "4f", 0.2826, 0.2826, 0], ["Zn", "8i", 0.1469, 0.5902, 0]], "relaxed_in": "r²SCAN", "starting_structure": "a calculated one from the Alexandria database"}, "ground_state": {"method": "r²SCAN", "program": "dft", "energy_above_hull_meV_per_atom": 8, "magnetic_order": "none"}, "notes_on_the_results": {"notes": ["The free electrons' plasma energy is 5.48 eV (5.3 across c and 5.7 along c). With the transitions between bands, the lowest plasmon lies at 10.42 eV, where the mean ε₁ rises through zero and ε₂, with the free electrons' part, is 1.4.", "Up to 8 eV, the mean ε₂ of the transitions between bands has a local peak of 3.5 at 5.2 eV. It is already over 1 at 0.3 eV, the lowest energy that is looked at, so no onset is given. A clear window, in which it stays under 1 just above the plasmon, is looked for only where the plasmon lies under 5 eV.", "At 633 nm, depending on the polarisation, it reflects 64% across c and 73% along c, a contrast of 9 points.", "Between 0.5 and 5 eV, a small sphere of it in water absorbs with its most prominent peak at 4.56 eV, where its cross-section for each volume is 168 μm² per μm³ and ε is −3.1 + 2.3i. The sphere's plasmon needs ε₁ near −3.5 and a small ε₂."]}, "run_times": {"this_property": ["r²SCAN single point with independent-particle optics (14 atoms, 224 k-points, 112-point k-mesh for the optics, 185 bands, k·p interpolation between the k-points): 2.0 min on 4 vCPUs (AMD EPYC)."]}}